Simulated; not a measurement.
{"material": "Fm-3m TiC(100) on Cmcm LaRh(010)", "family": "joints between two conductors", "design": {"substrate": "LaRh", "film": "TiC", "fit": 1}, "method": "One abrupt interface between two stoichiometric slabs in vacuum, at 0 K, with the film strained to the substrate. Indices are on the axes of each space group's standard setting. Each crystal was relaxed beforehand in r²SCAN+rVV10 in VASP. The learned potential PET-MAD ranked its faces and endings, and with D3 chose the arrangement, and but for magnetic metals and some other magnets set the film's thinning and inner displacements and each slab's far face, which DFT holds as they are. r²SCAN+rVV10 in our DFT code (PAW, 480 eV, dipole correction) relaxed up to 6 Å on each side of the interface, and the same atoms of each slab alone, for up to three pairs of endings. The values are those of the pair with the highest work of separation less the cost of its two cuts, which is the potential's less what the bare slabs gain in DFT.", "check_against_measurements": {"summary": "The works were compared with published values for 30 pairs. The 6 pairs of solid elements, whose values rest on estimated surface energies, were 0.27 J/m² off (root mean square), but the 24 of a metal on a carbide, nitride or boride, mostly measured as liquid drops and then raised by 28% (the median by which the solid metals' calculated surface energies exceed their liquids' measured surface tensions), were 1.3 J/m² too high on average, and their differences hardly beat predicting none (1.15 against 1.26 J/m²). The work functions of 41 faces, nearly all of elements, were 0.31 eV off, and 0.11 eV too low on average. Works between other compounds, and the distance, are unchecked. About a fifth of the library was added after this comparison: most of its magnets, ordered alloys and semimetals, every crystal of over 24 atoms, and those with Pr, Nd or a noble gas.", "properties": {"work of separation": {"bar": "missed, with an error in a change of 1.18 J/m², against a bar of 0.45 and 1.44 for predicting no change", "least_change_taken_as_resolved": "1.45 J/m²"}, "contact potential": {"bar": "missed, with an error in a change of 0.41 eV, against a bar of 0.30 and 0.82 for predicting no change", "least_change_taken_as_resolved": "0.45 eV"}}}, "warnings": ["Nothing tests how far the two crystals would react in time, or whether this interface could be grown. Other faces, endings or oxygen contents can give very different values."], "caution": "Some of these results are doubtful; see the notes after them.", "substrate": {"formula": "LaRh", "space_group": "Cmcm", "lattice_lengths_A": [3.966, 11.513, 4.098], "face": "(010)", "cells_in_the_ending": 1, "outer_planes_before_relaxing": "La, Rh at 0.6 Å, Rh at 2.6 Å", "on_the_relaxed_bare_face": "each element's outermost atom lies at a depth of 0.0 Å for La and 0.6 Å for Rh", "bare_work_function_eV": 2.85}, "film": {"formula": "TiC", "space_group": "Fm-3m", "lattice_lengths_A": [4.326, 4.326, 4.326], "face": "(100)", "cells_in_the_ending": 1, "outer_planes_before_relaxing": "TiC, TiC at 2.2 Å", "on_the_relaxed_bare_face": "each element's outermost atom lies at a depth of 0.0 Å for C and 0.1 Å for Ti", "note": "The lattice lengths are the unstrained crystal's, and the bare levels the strained film's.", "bare_work_function_eV": 4.53}, "fit": "9 cells of TiC(100) on 5 of LaRh(010), with [01-1] along [201], in 81.3 Å² and 148 atoms; the film is strained by −0.1% and −3.4% in the plane and +1.1% along its normal", "values": {"work_of_separation_J_per_m2": 1.99, "shortest_distance_across_A": 2.06, "contact_potential_eV": 1.67}, "standard_errors": {}, "definitions": {"work_of_separation_J_per_m2": "The energy to part the interface into two relaxed slabs, with the film still strained.", "shortest_distance_across_A": "The shortest distance between an atom of the substrate and one of the film.", "contact_potential_eV": "The film's work function less the substrate's, on the bare faces that join."}, "search": ["the learned potential PET-MAD, with D3's dispersion, relaxed 32 placings, and has a work of separation of 2.38 J/m² for this one", "LaRh ends, before relaxing and in one cell of its face, in La, Rh at 0.6 Å, Rh at 2.6 Å", "TiC ends, before relaxing and in one cell of its face, in TiC, TiC at 2.2 Å"], "other_endings": [], "bonding": "shortest distance across 2.06 Å (C–Rh, the film's atom first); contacts within 1.17 times their covalent radii and 0.7 Å of both atoms' shortest: C–Rh 4.9 per nm² at 2.06–2.08 Å, C–La 6.2 per nm² at 2.57–2.63 Å, Ti–La 4.9 per nm² at 3.21–3.24 Å", "structure": {"cell_A": [[-7.932, 4.098, 0.0], [-3.966, -8.196, 0.0], [0.0, 0.0, 35.84]], "symbols": "La Rh Rh La La Rh Rh La La Rh Rh La La Rh Rh La La Rh Rh La La Rh Rh La La Rh Rh La La Rh Rh La La Rh Rh La La Rh Rh La Ti C Ti C Ti C Ti C Ti C Ti C Ti C Ti C Ti C Ti C Ti C Ti C Ti C Ti C Ti C Ti C Ti C Ti C Ti C Ti C Ti C Ti C Ti C Ti C Ti C Ti C Ti C Ti C Ti C Ti C Ti C Ti C Ti C Ti C Ti C Ti C Ti C Ti C Ti C Ti C Ti C Ti C Ti C Ti C Ti C Ti C Ti C Ti C Ti C Ti C Ti C Ti C Ti C Ti C", "substrate_atoms": 40, "positions_from_the_learned_potential_A": [[-5.95, -3.07, 6.84], [-3.98, -1.03, 7.41], [-7.93, -3.07, 9.42], [-5.95, -1.02, 9.94], [-8.02, -2.97, 12.3], [-5.94, -1.01, 12.66], [-5.95, -3.09, 14.49], [-3.45, -2.29, 15.42], [-5.95, 1.03, 6.84], [-7.94, -5.12, 7.41], [-7.93, 1.02, 9.42], [-9.92, -5.12, 9.94], [-8.1, 1.02, 12.57], [-6.02, 2.66, 13.35], [-5.18, 1.72, 16.05], [-8.42, -3.89, 15.42], [-1.99, -3.07, 6.84], [-7.94, 3.07, 7.41], [-3.97, -3.07, 9.42], [-1.99, -1.02, 9.94], [-3.88, -3.17, 12.29], [-1.91, -0.63, 13.36], [-9.27, 0.16, 16.04], [-7.92, 3.06, 15.53], [-5.95, -7.17, 6.84], [-3.98, -5.12, 7.41], [-3.97, 1.02, 9.42], [-5.95, -5.12, 9.94], [-3.96, 1.02, 12.88], [-5.95, -5.14, 12.66], [-2.73, 0.31, 16.05], [-5.18, -5.65, 15.42], [-9.92, -3.07, 6.84], [-7.94, -1.03, 7.41], [-3.97, -7.17, 9.42], [-9.92, -1.02, 9.94], [-3.79, -7.16, 12.58], [-9.92, -1.03, 13.49], [-10.54, -2.24, 16.04], [-6.7, -0.52, 15.42], [-10.56, -2.41, 28.9], [-9.9, -4.46, 29.0], [-9.9, -4.46, 26.78], [-10.57, -2.41, 26.81], [-10.56, -2.41, 24.62], [-9.9, -4.46, 24.63], [-9.9, -4.46, 22.46], [-10.56, -2.41, 22.44], [-10.57, -2.4, 20.28], [-9.9, -4.46, 20.27], [-9.92, -4.46, 18.23], [-10.57, -2.41, 18.09], [-5.28, -5.14, 28.9], [-4.61, -7.19, 29.0], [-4.61, -7.19, 26.78], [-5.28, -5.14, 26.81], [-5.28, -5.14, 24.62], [-4.61, -7.19, 24.63], [-4.62, -7.19, 22.46], [-5.28, -5.14, 22.44], [-5.28, -5.13, 20.3], [-4.62, -7.19, 20.27], [-4.61, -7.21, 18.22], [-5.28, -5.14, 18.03], [-7.92, -3.78, 28.9], [-7.26, -5.82, 29.0], [-7.26, -5.82, 26.78], [-7.92, -3.78, 26.81], [-7.92, -3.78, 24.62], [-7.26, -5.83, 24.63], [-7.26, -5.82, 22.46], [-7.92, -3.78, 22.44], [-7.91, -3.77, 20.3], [-7.26, -5.82, 20.25], [-7.25, -5.8, 18.19], [-7.93, -3.77, 18.02], [-9.24, 0.32, 28.9], [-8.58, -1.73, 29.0], [-8.58, -1.73, 26.78], [-9.24, 0.32, 26.81], [-9.24, 0.32, 24.62], [-8.58, -1.73, 24.63], [-8.58, -1.72, 22.46], [-9.24, 0.32, 22.44], [-9.24, 0.32, 20.28], [-8.57, -1.73, 20.25], [-8.56, -1.73, 18.19], [-9.24, 0.33, 18.09], [-3.95, -2.41, 28.9], [-3.29, -4.46, 29.0], [-3.29, -4.46, 26.78], [-3.96, -2.41, 26.81], [-3.95, -2.41, 24.62], [-3.29, -4.46, 24.63], [-3.29, -4.46, 22.46], [-3.96, -2.41, 22.44], [-3.97, -2.41, 20.3], [-3.3, -4.45, 20.25], [-3.31, -4.45, 18.19], [-3.95, -2.41, 18.02], [-6.6, -1.04, 28.9], [-5.94, -3.09, 29.0], [-5.94, -3.09, 26.78], [-6.6, -1.05, 26.81], [-6.6, -1.04, 24.62], [-5.94, -3.09, 24.63], [-5.94, -3.09, 22.46], [-6.6, -1.05, 22.44], [-6.59, -1.05, 20.3], [-5.94, -3.09, 20.23], [-5.94, -3.09, 18.1], [-6.6, -1.04, 18.03], [-7.92, 3.05, 28.9], [-7.26, 1.01, 29.0], [-7.26, 1.01, 26.78], [-7.92, 3.05, 26.81], [-7.92, 3.05, 24.62], [-7.26, 1.0, 24.63], [-7.26, 1.0, 22.46], [-7.92, 3.05, 22.45], [-7.92, 3.06, 20.32], [-7.26, 1.0, 20.26], [-7.26, 1.03, 18.22], [-7.92, 3.06, 18.11], [-2.63, 0.32, 28.9], [-1.97, -1.73, 29.0], [-1.97, -1.73, 26.78], [-2.63, 0.32, 26.81], [-2.63, 0.32, 24.62], [-1.97, -1.73, 24.63], [-1.97, -1.73, 22.46], [-2.63, 0.32, 22.44], [-2.63, 0.33, 20.28], [-1.98, -1.73, 20.27], [-1.95, -1.72, 18.23], [-2.63, 0.33, 18.1], [-5.28, 1.69, 28.9], [-4.61, -0.36, 29.0], [-4.61, -0.36, 26.78], [-5.28, 1.69, 26.81], [-5.28, 1.69, 24.62], [-4.61, -0.36, 24.63], [-4.61, -0.36, 22.46], [-5.28, 1.69, 22.44], [-5.27, 1.69, 20.28], [-4.62, -0.37, 20.25], [-4.62, -0.38, 18.19], [-5.28, 1.69, 18.1]], "relaxed_positions_A": [[-5.95, -3.07, 6.84], [-3.98, -1.03, 7.41], [-7.93, -3.07, 9.42], [-5.95, -1.02, 9.94], [-8.07, -2.99, 12.35], [-5.91, -1.08, 12.74], [-5.94, -3.08, 14.65], [-3.49, -2.24, 15.58], [-5.95, 1.03, 6.84], [-7.94, -5.12, 7.41], [-7.93, 1.02, 9.42], [-9.92, -5.12, 9.94], [-7.96, 1.02, 12.53], [-6.06, 2.86, 13.29], [-5.2, 1.7, 16.14], [-8.39, -3.92, 15.58], [-1.99, -3.07, 6.84], [-7.94, 3.07, 7.41], [-3.97, -3.07, 9.42], [-1.99, -1.02, 9.94], [-3.84, -3.15, 12.34], [-1.87, -0.81, 13.29], [-9.3, 0.21, 16.11], [-7.93, 3.07, 15.63], [-5.95, -7.17, 6.84], [-3.98, -5.12, 7.41], [-3.97, 1.02, 9.42], [-5.95, -5.12, 9.94], [-3.97, 1.02, 12.79], [-5.99, -5.07, 12.74], [-2.72, 0.34, 16.14], [-5.16, -5.63, 15.55], [-9.92, -3.07, 6.84], [-7.94, -1.03, 7.41], [-3.97, -7.17, 9.42], [-9.92, -1.02, 9.94], [-3.95, -7.17, 12.53], [-9.92, -1.03, 13.58], [-10.51, -2.28, 16.11], [-6.73, -0.53, 15.55], [-10.57, -2.4, 29.03], [-9.91, -4.45, 29.14], [-9.91, -4.45, 26.92], [-10.57, -2.4, 26.94], [-10.57, -2.4, 24.76], [-9.91, -4.45, 24.77], [-9.91, -4.45, 22.59], [-10.57, -2.4, 22.58], [-10.57, -2.4, 20.43], [-9.91, -4.45, 20.41], [-9.92, -4.45, 18.35], [-10.57, -2.4, 18.19], [-5.28, -5.13, 29.03], [-4.62, -7.18, 29.14], [-4.62, -7.18, 26.92], [-5.28, -5.13, 26.94], [-5.28, -5.13, 24.76], [-4.62, -7.18, 24.77], [-4.62, -7.18, 22.59], [-5.28, -5.13, 22.57], [-5.28, -5.13, 20.44], [-4.62, -7.18, 20.41], [-4.61, -7.2, 18.34], [-5.28, -5.14, 18.13], [-7.92, -3.77, 29.03], [-7.26, -5.81, 29.14], [-7.26, -5.81, 26.92], [-7.93, -3.77, 26.94], [-7.93, -3.77, 24.76], [-7.26, -5.82, 24.77], [-7.26, -5.82, 22.6], [-7.92, -3.77, 22.57], [-7.92, -3.76, 20.44], [-7.26, -5.81, 20.39], [-7.26, -5.81, 18.32], [-7.93, -3.77, 18.15], [-9.25, 0.33, 29.03], [-8.58, -1.72, 29.14], [-8.58, -1.72, 26.92], [-9.25, 0.33, 26.94], [-9.25, 0.33, 24.76], [-8.58, -1.72, 24.77], [-8.59, -1.72, 22.6], [-9.25, 0.33, 22.58], [-9.25, 0.33, 20.43], [-8.58, -1.72, 20.39], [-8.58, -1.72, 18.32], [-9.24, 0.33, 18.19], [-3.96, -2.4, 29.03], [-3.3, -4.45, 29.14], [-3.3, -4.45, 26.92], [-3.96, -2.4, 26.94], [-3.96, -2.4, 24.76], [-3.3, -4.45, 24.77], [-3.3, -4.45, 22.6], [-3.96, -2.4, 22.57], [-3.97, -2.4, 20.44], [-3.3, -4.45, 20.39], [-3.31, -4.45, 18.32], [-3.95, -2.4, 18.15], [-6.6, -1.03, 29.03], [-5.94, -3.08, 29.14], [-5.94, -3.08, 26.92], [-6.6, -1.04, 26.94], [-6.6, -1.03, 24.76], [-5.94, -3.08, 24.77], [-5.94, -3.08, 22.59], [-6.6, -1.03, 22.57], [-6.6, -1.04, 20.44], [-5.94, -3.08, 20.37], [-5.94, -3.08, 18.23], [-6.6, -1.03, 18.13], [-7.92, 3.06, 29.03], [-7.26, 1.02, 29.14], [-7.26, 1.02, 26.92], [-7.93, 3.06, 26.94], [-7.93, 3.06, 24.76], [-7.26, 1.01, 24.77], [-7.26, 1.01, 22.59], [-7.92, 3.06, 22.59], [-7.92, 3.06, 20.46], [-7.26, 1.01, 20.41], [-7.27, 1.03, 18.34], [-7.92, 3.06, 18.21], [-2.64, 0.33, 29.03], [-1.98, -1.72, 29.14], [-1.98, -1.72, 26.92], [-2.64, 0.33, 26.94], [-2.64, 0.33, 24.76], [-1.97, -1.72, 24.77], [-1.98, -1.72, 22.59], [-2.64, 0.33, 22.58], [-2.64, 0.33, 20.43], [-1.98, -1.72, 20.41], [-1.96, -1.72, 18.35], [-2.63, 0.33, 18.2], [-5.28, 1.7, 29.03], [-4.62, -0.35, 29.14], [-4.62, -0.35, 26.92], [-5.28, 1.7, 26.94], [-5.28, 1.7, 24.76], [-4.62, -0.35, 24.77], [-4.62, -0.35, 22.6], [-5.28, 1.7, 22.58], [-5.28, 1.7, 20.43], [-4.62, -0.36, 20.39], [-4.62, -0.36, 18.32], [-5.28, 1.7, 18.2]], "largest_force_eV_per_A": 0.064}, "notes_on_the_results": {"warnings": ["The joined cell has rearranged, moving an atom of Rh in LaRh by 1.5 Å, and another search could end elsewhere.", "In the joined cell, through much of the slab of LaRh, some distances between neighbours have changed by about 0.3 Å beyond any strain, so it may no longer have the structure that is named."]}, "run_times": ["structure search with the learned potential PET-MAD and D3 (148 atoms): 304 s on 16 vCPUs (AMD EPYC).", "r²SCAN+rVV10 relaxation of a slab in our DFT code, 3 runs (40 to 148 atoms): 26 to 429 s each on 16 vCPUs (AMD EPYC).", "r²SCAN+rVV10 single point of a slab in our DFT code, 3 runs (40 to 148 atoms): 46 to 282 s each on 16 vCPUs (AMD EPYC)."]}